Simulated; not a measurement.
{"formula": "Be2GeSiAs4", "space_group": "I-4", "property": "relaxed structure and formation energy", "method": {"name": "r²SCAN", "program": "dft", "known_error": "On compounds other than oxides and halides in our tests, it missed measured formation enthalpies by 0.06 eV per atom and volumes by 1.6% on average. Its competing phases and elements may have used one too. Put on one zero, their energies agreed within 0.13 meV per atom in nine of ten, but about one magnetic run in fifty ended in another state."}, "notes": ["A learned potential took the relaxation's first steps, and DFT finished it. No distortion of lower symmetry was looked for, except any that an order of spins or orbitals brings, so the crystal may be unstable against one.", "The hull is built from a list of measured and predicted phases of these elements, in the same method. Most of those were relaxed by a learned potential and then loosely by DFT, which in a few left the potential's cell as it was.", "A label such as Be1 counts that element's sites, in the structure's order.", "Our list of phases has no other structure of this formula, so none was compared."], "structure": {"cell": {"a": 5.367, "c": 10.745}, "sites": [["Be", "2a", 0, 0, 0], ["Be", "2c", 0, 0.5, 0.25], ["Ge", "2b", 0, 0, 0.5], ["Si", "2d", 0, 0.5, 0.75], ["As", "8g", 0.2274, 0.2441, 0.1273]], "relaxed_in": "r²SCAN", "before_relaxation": {"source": "a calculated one from the Open Quantum Materials Database", "space_group": "I-4", "cell": {"a": 5.411, "c": 10.817}, "sites": [["Be", "2a", 0, 0, 0], ["Be", "2c", 0, 0.5, 0.25], ["Ge", "2b", 0, 0, 0.5], ["Si", "2d", 0, 0.5, 0.75], ["As", "8g", 0.2237, 0.2433, 0.1274]]}}, "values": {"formation_energy_eV_per_atom": -0.27, "energy_above_hull_meV_per_atom": 0, "cohesive_energy_eV_per_atom": 3.72, "band_gap_eV": 0.87, "gap_is_direct": false, "least_direct_gap_eV": 1.41, "density_g_per_cm3": 4.49, "volume_Å3_per_atom": 19.35, "magnetic_order": "none", "dimensions_of_bonding": 3, "is_polar": false, "nearest_neighbours_Å": {"Be–As": 2.25, "Si–As": 2.37, "Ge–As": 2.43}, "neighbours": {"Be1": "4 As at 2.25 Å [BeAs₄ tetrahedron, angles 105 to 112°]", "Be2": "4 As at 2.26 Å [BeAs₄ tetrahedron]", "Ge": "4 As at 2.43 Å [GeAs₄ tetrahedron]", "Si": "4 As at 2.37 Å [SiAs₄ tetrahedron]", "As": "2 Be at 2.25 and 2.26 Å, 1 Si at 2.37 Å and 1 Ge at 2.43 Å"}, "shortest_distances_of_other_pairs_Å": {"Be–Ge": 3.8, "Be–Si": 3.8, "Be–Be": 3.8, "Ge–Si": 3.8}, "lowest_mixture_of_other_formulas": [{"formula": "BeGeAs2", "space_group": "I-42d", "share_of_atoms": 0.5, "formation_energy_eV_per_atom": -0.244, "structure_is_from": "the Materials Project"}, {"formula": "BeSiAs2", "space_group": "I-42d", "share_of_atoms": 0.5, "formation_energy_eV_per_atom": -0.296, "structure_is_from": "the Materials Project"}], "energy_above_that_mixture_meV_per_atom": 0}, "notes_on_the_results": {"notes": ["Through its 4 As, each Be shares corners with 4 Be (Be–As–Be 114°), 4 Ge and 4 Si. Through its 4 As, Ge shares corners with 8 Be and 4 Si. Through its 4 As, Si shares corners with 8 Be and 4 Ge.", "The formation energy is relative to hcp Be, diamond Ge, diamond Si and black As (not its usual form).", "The relaxed crystal is itself among the listed phases, one from OQMD.", "No moments survive from a start with parallel spins.", "The band gap is indirect, from Γ to the zone-boundary point k = (0, 0, 1). The least direct gap lies at Γ. Here k is in the reciprocal axes of the conventional cell.", "At its size, the gap in r²SCAN is typically 20 to 40% too narrow, by our tests, and can be under half the real one."]}, "run_times": {"relaxation_and_ground_state": ["The learned potential PET-MAD, first guess at the structure, which DFT may not use (8 atoms): 9 s on 4 vCPUs (Intel Xeon).", "r²SCAN single point, 2 runs (8 atoms): 10 s (75 k-points, spin-polarised) and 18 s (245 k-points) on 4 vCPUs.", "r²SCAN relaxation (8 atoms, 75 k-points, 5 steps): 7 s on 4 vCPUs (AMD EPYC 9R45).", "r²SCAN single point with band energies, 2 runs (8 atoms, 128 k-points): 6 s (bands at 6 k-points) and 16 s (bands at 127 k-points) on 4 vCPUs (AMD EPYC).", "Together these used 4.4 vCPU-minutes."]}}